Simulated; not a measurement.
{"formula": "Nb3WMn4", "space_group": "Pmmm", "property": "plasma frequency and Fermi velocity", "method": {"name": "r²SCAN", "program": "The DFT code and BoltzTraP2 26.3.1", "known_error": "In our tests on 28 metals, its plasma frequencies missed the measured ones by 13% in the median and were mostly too high, most of all in the magnets Fe and FeSn, at 1.7 and 2.6 times the measured."}, "notes": ["BoltzTraP2 interpolated the bands from 315 irreducible k-points. The sums over the Fermi surface are at 300 K, without spin–orbit coupling. The plasma frequency is Drude's, unscreened. All electrons are taken to have one mean free path λ, which isn't calculated. Correlations that make electrons heavier are left out."], "values": {"plasma_frequency_eV": 4.86, "rms_fermi_velocity_1e5_m_per_s": 5.75, "resistivity_times_mean_free_path_1e-16_ohm_m2": 12.4, "lowest_plasma_frequency_eV": 4.52, "highest_plasma_frequency_eV": 5.06, "resistivity_times_mean_free_path_along_best_axis_1e-16_ohm_m2": 11.3, "resistivity_times_mean_free_path_along_worst_axis_1e-16_ohm_m2": 15.3}, "structure": {"cell": {"a": 3.029, "b": 4.289, "c": 8.584}, "sites": [["Nb", "1a", 0, 0, 0], ["Nb", "2r", 0, 0.5, 0.2516], ["W", "1c", 0, 0, 0.5], ["Mn", "1f", 0.5, 0.5, 0], ["Mn", "1h", 0.5, 0.5, 0.5], ["Mn", "2s", 0.5, 0, 0.2568]], "relaxed_in": "r²SCAN", "starting_structure": "a calculated one from the Alexandria database"}, "ground_state": {"method": "r²SCAN", "program": "dft", "energy_above_hull_meV_per_atom": 127, "magnetic_order": "none"}, "notes_on_the_results": {"notes": ["The plasma frequency is 5.06 eV along a, 4.98 along b and 4.52 along c, with a root mean square of 4.86. On their own k-mesh, these sums have 0.38 states per eV and atom at the Fermi level.", "The resistivity times λ is 11.3 × 10⁻¹⁶ Ω m² along a, 11.3 along b and 15.3 along c, with a harmonic mean of 12.4."]}, "run_times": {"this_property": ["r²SCAN single point with band energies (8 atoms, 420 k-points, bands at 130 k-points): 16 s on 4 vCPUs (AMD EPYC).", "r²SCAN single point with band energies, 2 runs (8 atoms, 420 k-points): 10 s (bands at 315 k-points) and 11 s (bands at 320 k-points) on 16 vCPUs (AMD EPYC).", "BoltzTraP2, band interpolation and Boltzmann transport, 2 runs (8 atoms, 12 bands): 10 s (315 irreducible k-points) and 12 s (130 irreducible k-points) on 4 vCPUs (AMD EPYC).", "Together these used 8.1 vCPU-minutes."]}}